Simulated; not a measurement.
{"formula": "MgGaCrS4", "space_group": "Imma", "property": "orbital make-up of the electronic states", "method": {"name": "r²SCAN, with Löwdin's projections of the states", "program": "our DFT code", "known_error": "In our tests on 61 crystals, our DFT code and VASP agreed within 0.05 eV on a centre and 1 point on a share nine times in ten, but another choice of orbitals often changes a share by 10 to 60% of itself, and typically moves a centre by 0.1 eV, or by 0.3 for an early metal's d and 0.7 for a metal's p."}, "notes": ["Our DFT code projects the states on free atoms' orbitals, made orthogonal by Löwdin's method, and our own script averages over energy, so counts and shares are approximate.", "A shell's centre is the mean energy of the middle 80% of its filled states, over all its element's atoms, and its marks are the means around their 10% and 90% points. Its count includes its share of the bonds, so a formally empty shell has one too.", "Energies are from the valence-band top, and states are counted down to −17 eV. A shell may have gaps between its marks, so its centre is a mean and needn't be a level. Weight in a distant band can pull a mark far out, and the centre too.", "The shares of the highest filled and the lowest empty state are means over any states that are degenerate with them. Those within 0.3 eV can differ, since a flatter band nearby can outweigh that state.", "The rest of the states lies in shells that aren't named, such as most elements' outer s, or in no orbital, as between the atoms. Most metals' empty p shells aren't projected on, so their neighbours' counts and shares take in part of that weight.", "The remaining notes are on the crystal's structure and ground state.", "r²SCAN can choose the wrong magnetic order, or give one to a crystal that really has none."], "caution": "The crystal's structure or ground state is in some doubt; see the notes after the results.", "structure": {"cell": {"a": 7.219, "b": 7.23, "c": 10.283}, "sites": [["Mg", "4e", 0, 0.25, 0.6262], ["Ga", "4c", 0.25, 0.25, 0.25], ["Cr", "4a", 0, 0, 0], ["S", "8h", 0, 0.0209, 0.2353], ["S", "8i", 0.2248, 0.25, 0.0103]], "relaxed_in": "r²SCAN", "starting_structure": "a calculated one from the Alexandria database"}, "values": {"filled_shells": {"Ga 4s": {"electrons_per_atom": 1.0, "centre_eV": -6.98, "lower_mark_eV": -13.4, "upper_mark_eV": -3.4}, "Ga 4p": {"electrons_per_atom": 1.7, "centre_eV": null, "lower_mark_eV": null, "upper_mark_eV": -1.6}, "Cr 3d": {"electrons_per_atom": 4.6, "centre_eV": -1.77, "lower_mark_eV": -4.8, "upper_mark_eV": -0.5}, "S 3p": {"electrons_per_atom": 4.8, "centre_eV": -2.38, "lower_mark_eV": -4.8, "upper_mark_eV": -0.5}}, "shares_within_0.3_eV_of_the_valence_band_top_percent": {"S 3p": 77, "Cr 3d": 19, "Ga 4p": 1, "the rest": 2}, "shares_within_0.3_eV_of_the_conduction_band_bottom_percent": {"Ga 4s": 37, "S 3p": 31, "Cr 3d": 13, "Ga 4p": 1, "the rest": 18}, "shares_of_the_highest_filled_state_percent": {"S 3p": 80, "Cr 3d": 18, "the rest": 2}, "shares_of_the_lowest_empty_state_percent": {"Ga 4s": 38, "S 3p": 31, "Cr 3d": 11, "Ga 4p": 1, "the rest": 19}}, "ground_state": {"method": "r²SCAN", "program": "our DFT code", "energy_above_hull_meV_per_atom": 60, "magnetic_order": "antiferromagnetic"}, "notes_on_the_results": {"notes": ["Part of Ga 4p lies far down, among the s bands, which pull its lower mark down to −12.8 eV, and can pull its centre too, which comes out at −6.66 eV, so neither is given as a value.", "The remaining notes are on the crystal's structure and ground state.", "Without a U, the gap in r²SCAN of a compound with moments on an open d shell can be several times too narrow."]}, "run_times": {"this_property": ["Our DFT code, r²SCAN single point with density of states (28 atoms, 48 k-points, 384-point k-mesh for the density of states, spin-polarised): 1.9 min on 16 vCPUs (AMD EPYC)."]}}